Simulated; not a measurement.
{"material": "anatase TiO₂ with 1 Zn for Ti and 1 O vacancy in 16 formula units, in the lowest arrangement found, stress-free", "wanted": "its permittivity, soft modes and gap, as a capacitor's dielectric", "series": ["anatase TiO₂ with 1 M for Ti and 1 O vacancy in 16 formula units, in the lowest arrangement found, stress-free: M changes", "anatase TiO₂ with n times 1 Zn for Ti and 1 O vacancy, in the lowest arrangement found, stress-free: the share changes", "anatase TiO₂ with 1 Zn for Ti in 16 formula units, made neutral, in the lowest arrangement found, stress-free: what makes it neutral changes"], "method": "Plane-wave PAW DFT in VASP 6.6.1 (a patched build, r10 and r13), at 0 K and without spin, in a neutral periodic cell, Ti₁₅ZnO₃₁. It has a cutoff of 600 eV, mostly the GW potentials, a correction for Pulay stress, and 4 k-points, moved a quarter of a step off Γ. The learned potential PET-MAD relaxed all 9 distinct arrangements of the added and missing atoms. It then searched for distortions from 196 shaken starts, and PBEsol relaxed its lowest minimum. The arrangements had two searches, of which the second and longer favoured symmetric ones, and replaced the first only if PBEsol put it 3 meV per formula unit lower. Each functional relaxed the atoms and the lattice itself, and went on downhill wherever a vibration at Γ was unstable, alone or with a strain, whose stiffness was taken from the learned potential. So only distortions with this cell's period were tried. Force constants are by central differences: along all 138 directions in PBEsol, and along the soft and polar ones (25 in r²SCAN+rVV10 and 28 in the LDA) in the others, with PBEsol's between the rest. Optical permittivities and Born charges are by perturbation theory, which VASP doesn't have for meta-GGAs. So each permittivity that is labelled r²SCAN+rVV10 has that functional's structure and forces, but PBEsol's optical part and Born charges on that structure. For fields of 1 MV/cm, the atoms are relaxed at fixed strain under the field's forces on their zero-field Born charges, with the symmetry that the field leaves. Gaps are on a finer mesh through Γ. A hybrid's is for the r²SCAN+rVV10 structure, as PBEsol's gap there plus the hybrid's change from it on a coarse mesh. The dielectric-dependent hybrid is PBE0 with its share of exact exchange set to 1 over PBEsol's mean optical permittivity there. In r²SCAN+rVV10 the force on an atom of Zn has a numerical ripple as it crosses the real-space grid. That was measured by sliding the whole crystal rigidly, at one k-point, and taken off the force constants, though some of it remains in the structure and in the values in a field. ", "definitions": "Permittivities are relative and at fixed strain, for one domain with classical ions at 0 K, and have no part from moving walls, hopping defects or carriers. a, b and c are the conventional axes of the ideal anatase structure, as this cell deforms them. Where it shears them, values along a, b and c are along the three perpendicular directions that lie nearest to them. A mean is a third of the trace. A numerical range is for every force constant being 0.1 eV/Å² stiffer or softer, and a permittivity is given as over a value where a direction that carries a dipole is too flat to resolve. The permittivity between two fields is the change in electric displacement over the change in field, each applied to the relaxed cell. An axis's soft mode is the lowest transverse vibration that gives at least a tenth of the ions' permittivity along it, or else the one that gives most. Where several give about a tenth, a slight change in the forces can change which that is. A negative frequency is an imaginary one. A polar distortion is one that allows a polarisation which the ions on their ideal sites wouldn't, and may be only a dopant's off-centring. Shifts are from the nearest ideal sites, less the anions' mean shift. Their polarisation has no part from the electrons, and includes that of the atoms that move around a dopant or vacancy, which isn't ferroelectricity. Space groups hold within 0.012 Å, and coordinations are Hoppe's effective ones. A cell's framework is the bonds of the cations on Ti's sites, up to 1.3 times each one's mean length. The cell counts as its phase while it keeps most of the ideal framework's bonds, gains few others, and keeps roughly its shape, so it may be tilted, distorted, or rebuilt around a dopant.", "known_errors": ["Against measurements, where the first method is judged by marks that were set beforehand. In these checks alone, a cell with any polar distortion counts as having a 1/ε of 0, since none of the measured crystals is ferroelectric.", "1/ε of rutile, anatase, SnO₂ and GeO₂ at room temperature, in r²SCAN+rVV10, PBEsol and the LDA: 7 values are off by a mean 27%, 31% and 21%, or with signs −23%, −31% and −19% (mark 20%). That misses.", "1/ε of rutile, titanates and BaZrO₃ under 50 K, in r²SCAN+rVV10, PBEsol and the LDA: 6 values are off by a mean 32%, 49% and 31%, or with signs −27%, −49% and −2.7% (mark 20%). That misses.", "1/ε between undoped oxides or their axes, in r²SCAN+rVV10, PBEsol and the LDA: 20 changes are off by 23%, 24% and 26% of their mean size (mark 50%); the sign is right in 20, 20 and 20 of 20 (mark 80%). That passes. Scored again afterwards, with each polar cell's own permittivity: 20 changes are off by 24%, 26% and 26% of their mean size; the sign is right in 20, 19 and 20 of 20.", "1/ε with doping or alloying, in rutile, perovskites and MgO, where Al in rutile has only a sign, in r²SCAN+rVV10, PBEsol and the LDA: 7 changes are off by 132%, 122% and 136% of their mean size (mark 50%); the sign is right in 8, 5 and 7 of 10 (mark 80%). That misses. Scored again afterwards, with each polar cell's own permittivity: 7 changes are off by 62%, 72% and 63% of their mean size; the sign is right in 8, 6 and 7 of 10.", "SrTiO₃'s permittivity between ±1 MV/cm at room temperature, from a fit that is probably extrapolated, and which of two directions in rutile a field lowers more, in r²SCAN+rVV10, PBEsol and the LDA: 1 value is off by 39%, 54% and 17%, or with signs 39%, 54% and 17% (mark 30%); the sign is right in 1, 1 and 1 of 1 (mark 100%). That misses.", "Undoped oxides' soft modes at room temperature, in r²SCAN+rVV10, PBEsol and the LDA: 11 values are off by a mean 17%, 27% and 15%, or with signs −14%, −27% and −9% (mark 15%). That misses.", "Undoped oxides' lattice constants at room temperature, in r²SCAN+rVV10, PBEsol and the LDA: 12 values are off by a mean 0.2%, 0.3% and 1.2%, or with signs −0.2%, −0.3% and −1.2% (mark 0.5%). That passes.", "Undoped oxides' optical permittivity, which for the first method is PBEsol's on its structure, in r²SCAN+rVV10, PBEsol and the LDA: 7 values are off by a mean 15%, 16% and 15%, or with signs 15%, 16% and 15% (mark 10%). That misses.", "Undoped oxides' gaps, mostly optical ones, in HSE06, the dielectric-dependent hybrid, r²SCAN+rVV10, PBEsol and the LDA: 18 values are off by a mean 8%, 6%, 29%, 42% and 40%, or with signs −2.6%, 3.0%, −29%, −42% and −40% (mark 10%); 11 changes are off by 38%, 20%, 38%, 48% and 43% of their mean size (mark 50%); the sign is right in 10, 11, 10, 9 and 10 of 11 (mark 80%). That passes.", "A ferroelectric cell's permittivity is that of one frozen domain. So a dopant or strain that makes it more polar can lower it here, and yet raise it at room temperature, by bringing the Curie point nearer. No such permittivity has a check against measurements.", "A finer k-mesh moved a soft mode's force constant by up to 0.1 eV/Å² in rutile, anatase and SrTiO₃, which is about 3% of a permittivity of 100, and 30% of one of 1,000. Equivalent axes can differ by as much. Four cases were repeated whole on finer meshes, which moved their gaps by under 1%.", "In the first 63 repeats in Quantum ESPRESSO, with other potentials, PBEsol's 1/ε differed by a median 3%. Soft crystals differed more: KTaO₃'s permittivity was about 330 here and 2,500 there, and BaO's 109 and 75.", "A doped cell is one arrangement, and not an average over them. So the arrangement, and the cell's shape, can decide the sign of a change, and of a trend with the share.", "The learned potential slightly favours polar forms. Of the first 135 cells that were searched again from another seed, two ended lower, by 1 and 4 meV per formula unit. "], "doubts": ["Some of these results are doubtful; see the notes after them."], "static_permittivity_along_a_b_c": {"r²SCAN+rVV10": [50.9, 55.7, 24.3], "PBEsol": [55.7, 65.6, 25.8], "LDA": [45.1, 49.1, 24.0]}, "mean_static_permittivity": {"r²SCAN+rVV10": 43.7, "PBEsol": 49.0, "LDA": 39.4}, "optical_permittivity_along_a_b_c": {"PBEsol on the r²SCAN+rVV10 structure": [6.56, 6.14, 5.97], "PBEsol": [6.56, 6.1, 5.96], "LDA": [6.59, 6.16, 5.98]}, "along b (the most polarisable axis in PBEsol)": {"static_permittivity's_numerical_range": {"r²SCAN+rVV10": [54.4, 57.2], "PBEsol": [63.6, 68.0], "LDA": [48.1, 50.3]}, "permittivity_between_fields_of_±1_MV_per_cm": {"r²SCAN+rVV10": 54.5, "PBEsol": 63.0, "LDA": 48.5}, "polarisation_gained_in_each_field_uC_per_cm2": {"r²SCAN+rVV10": [4.78, 4.7], "PBEsol": [5.58, 5.39], "LDA": [4.23, 4.18]}, "energy_stored_in_each_field_J_per_cm3": {"r²SCAN+rVV10": [2.38, 2.31], "PBEsol": [2.74, 2.62], "LDA": [2.11, 2.07]}}, "soft_mode_along_a_b_c_per_cm": {"r²SCAN+rVV10": [145, 137, 324], "PBEsol": [136, 122, 313], "LDA": [260, 248, 333]}, "its_share_of_the_ions'_permittivity": {"r²SCAN+rVV10": [0.14, 0.19, 0.54], "PBEsol": [0.12, 0.21, 0.6], "LDA": [0.26, 0.4, 0.57]}, "the_cell's_lowest_and_highest_optical_vibration_per_cm": {"PBEsol": [53, 934]}, "gap_eV": {"r²SCAN+rVV10": 2.53, "PBEsol": 2.14, "LDA": 2.08, "HSE06": 3.73, "dielectric-dependent hybrid": 3.64}, "dielectric-dependent_hybrid's_share_of_exact_exchange": 0.161, "space_group": {"r²SCAN+rVV10": "Pm, with a polar distortion", "PBEsol": "Pm, with a polar distortion", "LDA": "Pm, with a polar distortion"}, "a_b_c_A": {"r²SCAN+rVV10": [3.751, 3.801, 9.71], "PBEsol": [3.742, 3.804, 9.737], "LDA": [3.714, 3.771, 9.647]}, "angles_deg": {"r²SCAN+rVV10": [89.7, 90.0, 90.0], "PBEsol": [89.6, 90.0, 90.0], "LDA": [89.6, 90.0, 90.0]}, "volume_per_formula_unit_A3": {"r²SCAN+rVV10": 34.61, "PBEsol": 34.65, "LDA": 33.78}, "mean_polar_shift_of_Ti_along_a_b_c_A": {"r²SCAN+rVV10": [0.0, -0.003, -0.006], "PBEsol": [0.0, -0.005, -0.007], "LDA": [0.0, -0.004, -0.007]}, "polarisation_of_the_ions'_shifts_by_formal_charges_uC_per_cm2": {"r²SCAN+rVV10": 2.3, "PBEsol": 2.9, "LDA": 2.8}, "what_explains_them_in_r²SCAN+rVV10": {"by_element": {"Ti": {"mean_bond_A": 1.932, "shortest_bond_A": 1.784, "coordination": 5.7, "largest_shift_A": 0.22, "mean_PBEsol_born_charge_along_a_b_c_e": [6.45, 6.01, 5.6]}, "Zn": {"mean_bond_A": 2.023, "shortest_bond_A": 1.937, "coordination": 4.6, "largest_shift_A": 0.25, "mean_PBEsol_born_charge_along_a_b_c_e": [2.75, 1.93, 2.84]}, "O": {"largest_shift_A": 0.75, "mean_PBEsol_born_charge_along_a_b_c_e": [-3.21, -2.97, -2.8]}}, "framework's_bonds": {"ideal": 93, "lost": 1, "new": 0}, "cations_on_the_sites_beside_each_anion_vacancy": ["Ti Ti Ti"], "valence_edge": {"over_the_mean_potential_at_the_oxygen_cores_eV": 122.45, "elements'_shares": {"O": 0.79, "Zn": 0.15, "Ti": 0.07}}, "conduction_edge": {"over_the_mean_potential_at_the_oxygen_cores_eV": 124.98, "elements'_shares": {"Ti": 0.97}}}, "changes": {"from": "anatase TiO₂, stress-free", "1000 over the mean static permittivity": {"r²SCAN+rVV10": 1.9, "PBEsol": 1.1, "LDA": 3.0, "methods_agree_on_the_sign": "yes"}, "the permittivity between fields of ±1 MV/cm along the most polarisable axis": {"r²SCAN+rVV10": -2.8, "PBEsol": 0.4, "LDA": -4.6, "methods_agree_on_the_sign": "too close to tell"}, "the gap, in eV": {"r²SCAN+rVV10": -0.02, "PBEsol": 0.0, "LDA": -0.03, "HSE06": 0.04, "dielectric-dependent hybrid": 0.14, "methods_agree_on_the_sign": "no"}}, "r²SCAN+rVV10_structure": {"cell_A": [[7.502, 0.0, 0.0], [0.0, 7.602, 0.019], [0.0, 0.024, 9.71]], "fractional_positions": {"Ti": "0.9960 0.9985 0.0039; 0.2500 0.2592 0.4794; 0.9947 0.2494 0.2419; 0.2500 0.9780 0.7638; 0.9953 0.5029 0.0039; 0.0033 0.7502 0.2518; 0.2500 0.5239 0.7628; 0.5040 0.9985 0.0039; 0.7500 0.2492 0.4984; 0.5053 0.2494 0.2419; 0.7500 0.9976 0.7470; 0.5047 0.5029 0.0039; 0.7500 0.7503 0.4960; 0.4967 0.7502 0.2518; 0.7500 0.4965 0.7454", "Zn": "0.2500 0.7181 0.4951", "O": "0.9999 0.9991 0.2045; 0.2500 0.0748 0.5938; 0.9968 0.2546 0.4469; 0.2500 0.0069 0.9622; 0.9942 0.2509 0.0413; 0.2500 0.2523 0.2817; 0.0001 0.0072 0.7963; 0.9904 0.4995 0.2032; 0.2500 0.7511 0.7132; 0.9999 0.7512 0.4525; 0.2500 0.5025 0.9616; 0.2500 0.4623 0.5751; 0.9991 0.7506 0.0387; 0.2500 0.7390 0.2740; 0.0031 0.4827 0.7934; 0.5001 0.9991 0.2045; 0.7500 0.2482 0.7025; 0.5032 0.2546 0.4469; 0.7500 0.9985 0.9560; 0.7500 0.0004 0.5439; 0.5058 0.2509 0.0413; 0.7500 0.2424 0.2878; 0.4999 0.0072 0.7963; 0.5096 0.4995 0.2032; 0.7500 0.7482 0.7074; 0.5001 0.7512 0.4525; 0.7500 0.5065 0.9521; 0.7500 0.4991 0.5434; 0.5009 0.7506 0.0387; 0.7500 0.7516 0.2928; 0.4969 0.4827 0.7934"}}, "notes_on_the_results": {"doubts": ["In r²SCAN+rVV10, PBEsol and the LDA the cell is polar, so its permittivity may be a frozen ferroelectric's, and far from that at room temperature."]}, "run_times": ["a search with the learned potential PET-MAD (47 atoms): 275 s on 16 vCPUs (AMD EPYC).", "a search with the learned potential PET-MAD (47 atoms): 324 s on 32 vCPUs (Intel Xeon).", "PBEsol relaxation in VASP, 2 runs (47 atoms): 378 to 536 s each on 32 vCPUs (AMD EPYC).", "PBEsol forces on displaced atoms in VASP, 7 runs (47 atoms): 1,324 to 2,405 s each on 32 vCPUs (AMD EPYC, Intel Xeon).", "r²SCAN+rVV10 relaxation in VASP, 2 runs (47 atoms): 1,063 to 1,224 s each on 32 vCPUs (AMD EPYC).", "PBEsol permittivity and Born charges by perturbation theory in VASP, 2 runs (47 atoms): 1,731 to 2,178 s each on 32 vCPUs (AMD EPYC).", "r²SCAN+rVV10 forces on displaced atoms in VASP, 5 runs (47 atoms): 1,046 to 1,824 s each on 32 vCPUs (AMD EPYC, Intel Xeon).", "r²SCAN+rVV10 forces on a crystal that slides across the grid in VASP, 2 runs (47 atoms): 619 to 2,649 s each on 16 vCPUs (Intel Xeon).", "r²SCAN+rVV10 relaxation under constant forces in VASP, 2 runs (47 atoms): 895 to 905 s each on 32 vCPUs (Intel Xeon).", "r²SCAN+rVV10 levels on a fine mesh in VASP (47 atoms): 1,487 s on 32 vCPUs (AMD EPYC).", "PBEsol relaxation under constant forces in VASP, 2 runs (47 atoms): 334 to 353 s each on 32 vCPUs (AMD EPYC, Intel Xeon).", "PBEsol levels on a fine mesh in VASP, 2 runs (47 atoms): 938 to 1,176 s each on 32 vCPUs (AMD EPYC).", "LDA relaxation in VASP (47 atoms): 481 s on 32 vCPUs (AMD EPYC).", "LDA forces on displaced atoms in VASP, 4 runs (47 atoms): 235 to 1,122 s each on 32 vCPUs (AMD EPYC, Intel Xeon).", "LDA permittivity and Born charges by perturbation theory in VASP (47 atoms): 1,343 s on 32 vCPUs (AMD EPYC).", "LDA relaxation under constant forces in VASP, 2 runs (47 atoms): 275 to 347 s each on 32 vCPUs (AMD EPYC).", "LDA levels on a fine mesh in VASP (47 atoms): 920 s on 32 vCPUs (AMD EPYC).", "HSE06 single point in VASP (47 atoms): 1,457 s on 32 vCPUs (AMD EPYC).", "dielectric-dependent hybrid single point in VASP (47 atoms): 1,642 s on 32 vCPUs (AMD EPYC)."]}